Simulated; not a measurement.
{"formula": "SrCaSi", "space_group": "P4/nmm", "property": "Bader charges", "method": {"name": "r²SCAN, with Bader's analysis of the density", "program": "our DFT code", "known_error": "In our tests on over 100 crystals, our DFT code's and VASP's mean charges of an element differed by 0.01 e in the median, and by about 0.3 e at most, in perchlorates, where our DFT code's match a calculation with all the electrons."}, "notes": ["A Bader charge is not an oxidation state: in a salt it's usually smaller, and in an alloy it also counts how the atoms share the space.", "Our own script averages the atoms' charges, and gives any maximum of the density on a bond between two like atoms of a non-metal or metalloid to those atoms."], "values": {"mean_charges_e": {"Sr": 1.32, "Ca": 1.27, "Si": -2.59}, "mean_basin_volumes_Å3": {"Sr": 24.3, "Ca": 15.8, "Si": 53.9}}, "structure": {"origin_choice": 2, "cell": {"a": 4.928, "c": 7.738}, "sites": [["Sr", "2c", 0.25, 0.25, 0.3659], ["Ca", "2a", 0.75, 0.25, 0], ["Si", "2c", 0.25, 0.25, 0.772]], "relaxed_in": "r²SCAN", "starting_structure": "a calculated one from the Alexandria database"}, "ground_state": {"method": "r²SCAN", "program": "our DFT code", "energy_above_hull_meV_per_atom": 52, "magnetic_order": "none"}, "notes_on_the_results": {"notes": ["The remaining notes are on the crystal's structure and ground state.", "The crystal lies 52 meV per atom above another structure of this formula, a measured one (COD 1528697) in space group Pnma.", "At its size, the gap in r²SCAN is typically 20 to 40% too narrow, by our tests, and can be under half the real one."]}, "run_times": {"this_property": ["Our DFT code, r²SCAN single point with Bader charges (6 atoms, 192 k-points): 7 s on 4 vCPUs (AMD EPYC)."]}}